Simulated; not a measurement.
{"formula": "ErSb", "space_group": "Fm-3m", "property": "Seebeck coefficient against doping and temperature", "of": {"carriers": "electrons"}, "method": {"name": "Boltzmann equation at a constant relaxation time, on HSE06's bands without spin–orbit coupling, as our own script fitted them to its levels and r²SCAN's", "program": "Our DFT code and BoltzTraP2 26.3.1", "known_error": "In our tests on five undoped semimetals at 300 K, it had the wrong sign in two, and missed the measured coefficients by 8 to 79 μV/K, while it gave another, Fe₂VAl, a false gap of about 1 eV. In later tests with our DFT code on ScAs and WSi₂, whose bands overlap by over 1 eV, it had the right signs, and missed their small coefficients by up to 7 μV/K. Our only test on a doped crystal whose bands overlap by over 0.1 eV in r²SCAN was Cu₃SbSe₄, which is really a semiconductor, and there it missed measured coefficients by up to 370 μV/K. Those tests were with spin–orbit coupling."}, "notes": ["Each mass is that of one parabolic band with as many electrons and the same conductivity or Seebeck coefficient. Those are of the electrons alone, and count the undoped crystal's own among them.", "While one sign of carrier conducts, the coefficient depends on how the relaxation time changes with energy, and not on its length. The second set of values has scattering in proportion to the density of states, which in doped crystals missed measurements by more, nearly always falling short, and sometimes had the wrong sign. Among undoped semimetals it had the measured sign in CoSi, NbP, NbAs, TaAs and ScAs, but on r²SCAN's bands not in Fe₂VAl.", "Doping only moves the Fermi level in the static crystal's bands, which is crude at 10²¹ per cm³. Phonon drag and polarons are left out, and whether the crystal can be so doped or so heated isn't calculated.", "The remaining notes are on the crystal's structure and ground state.", "Er is calculated as trivalent, with its 4f electrons held in the core, so their moment and levels are left out. Its PAW file is pslibrary's, regenerated with an added f projector that was set by agreement with VASP.", "The ground state's values with spin–orbit coupling are our DFT code's without it, plus the changes that VASP finds in r²SCAN, since our DFT code can't add it with our PAW files that hold 4f electrons in the core."], "caution": "Some of these results are doubtful; see the notes after them.", "values": {"net_doping_per_cm3": [1e+18, 1e+19, 1e+20, 1e+21], "seebeck_coefficient_microvolt_per_K": {"300 K": [-5, -5, -5, -8], "600 K": [-9, -9, -10, -16], "900 K": [-13, -13, -15, -24]}, "seebeck_coefficient_with_scattering_by_density_of_states_microvolt_per_K": {"300 K": [-2, -2, -2, -2], "600 K": [-3, -3, -3, -4], "900 K": [-4, -4, -5, -6]}, "conductivity_over_relaxation_time_1e18_per_ohm_m_s": {"300 K": [120, 120, 120, 150], "600 K": [120, 120, 120, 150], "900 K": [120, 120, 120, 150]}, "undoped_seebeck_coefficient_microvolt_per_K": {"300 K": -5, "600 K": -9, "900 K": -13}, "undoped_seebeck_coefficient_with_scattering_by_density_of_states_microvolt_per_K": {"300 K": -2, "600 K": -3, "900 K": -4}, "undoped_conductivity_over_relaxation_time_1e18_per_ohm_m_s": {"300 K": 120, "600 K": 120, "900 K": 120}, "undoped_carriers_of_each_sign_per_cm3": {"300 K": 4.3e+20, "600 K": 4.4e+20, "900 K": 4.7e+20}, "fermi_level_above_the_conduction_band_bottom_eV": {"300 K": [0.41, 0.41, 0.43, 0.68], "600 K": [0.4, 0.41, 0.43, 0.67], "900 K": [0.4, 0.41, 0.43, 0.67]}, "conductivity_mass_in_electron_masses": {"300 K": [0.2, 0.2, 0.2, 0.26], "600 K": [0.2, 0.2, 0.21, 0.26], "900 K": [0.21, 0.21, 0.22, 0.26]}, "seebeck_mass_in_electron_masses": {"300 K": [0.48, 0.48, 0.48, 0.57], "600 K": [0.48, 0.49, 0.49, 0.57], "900 K": [0.5, 0.5, 0.5, 0.58]}, "highest_power_factor_over_relaxation_time_1e10_W_per_m_K2_s": {"300 K": 1.0, "600 K": 4.0, "900 K": 8.9}, "doping_at_that_power_factor_per_cm3": {"300 K": 1e+21, "600 K": 1e+21, "900 K": 1e+21}, "seebeck_coefficient_at_that_power_factor_microvolt_per_K": {"300 K": -8, "600 K": -16, "900 K": -24}, "overlap_of_these_bands_eV": 1.05}, "structure": {"cell": {"a": 6.107}, "sites": [["Er", "4a", 0, 0, 0], ["Sb", "4b", 0.5, 0.5, 0.5]], "relaxed_in": "r²SCAN+rVV10", "starting_structure": "a measured one from the Crystallography Open Database"}, "ground_state": {"method": "r²SCAN+rVV10", "program": "our DFT code", "energy_above_hull_meV_per_atom": 0, "magnetic_order_without_4f_moments": "none"}, "notes_on_the_results": {"notes": ["The bands are r²SCAN's, corrected by a fit to HSE06's own levels at 58 k-points. Near the edges the fit misses a point that is left out of it by about 1 meV, on average.", "The bands have an overlap of 1.05 eV, against an overlap of 1.05 eV in r²SCAN. A narrow gap or an overlap can change much with the method, and these results with it. The 4f electrons of Er are held in the core. That leaves out their moments, which would scatter the carriers, and their levels, which may lie in the gap and trap them.", "Within 0.3 eV of their bottom, the conduction bands have minima at X (3 valleys). Valleys with a barrier of under 15 meV between them count as one.", "These bands leave out spin–orbit coupling, which our DFT code can't give with the PAW files that we made to hold 4f in the core. It would change the coefficient wherever it splits or moves a band's edge. In VASP's r²SCAN, the bands have an overlap of 1.33 eV with it, and an overlap of 1.04 eV without.", "BoltzTraP2 interpolated the bands from 576 k-points that symmetry leaves distinct, and misses further points in and around the overlap by about 2 meV.", "If the real crystal has a gap, even HSE06 may leave it too narrow or closed, since the structure was relaxed without one, which can move the bonds that set it.", "The undoped crystal's own electrons and holes change the coefficient by 10 μV/K or more up to 10²⁰ per cm³ at 300 K, up to 10²¹ at 600 K and up to 10²¹ at 900 K, and the second set's often at heavier doping and lower temperature too. Those values hang on the overlap, and on giving electrons and holes the same relaxation time.", "The undoped values hang on the overlap, and the coefficient above all on the assumption that electrons and holes have the same relaxation time.", "The highest power factor is sought among the dopings of 10¹⁷ to 10²¹ per cm³ that give the coefficient the carriers' own sign, and leave the Fermi level within 0.5 eV of the overlap. At 300, 600 and 900 K it is still rising at one of those limits. At 300, 600 and 900 K its coefficient is under 100 μV/K in size, so the carriers' own conduction of heat would leave a poor thermoelectric."]}, "run_times": {"this_property": ["Our DFT code, r²SCAN single point, 2 runs (2 atoms): 5 s (6×6×6 k-mesh) and 8 s (16×16×16 k-mesh) on 4 vCPUs.", "Our DFT code, r²SCAN single point with band energies, 7 runs (2 atoms): from 5 s (1,024 k-points, bands at 14 k-points) to 10 s (1,024 k-points, bands at 245 k-points) on 4 vCPUs, summing to 48 s.", "Gaussian-process model of a hybrid's correction to the bands, 3 runs: 2 s each on 4 vCPUs (AMD EPYC), summing to 6 s.", "Our DFT code, HSE06 single point with band energies, 2 runs (2 atoms, 5×5×5 k-mesh, light settings): 33 s (bands at 28 k-points) and 38 s (bands at 20 k-points) on 16 vCPUs (AMD EPYC).", "BoltzTraP2, band interpolation and Boltzmann transport (2 atoms, 6 bands, 576 irreducible k-points): 40 s on 4 vCPUs (AMD EPYC).", "BoltzTraP2, band interpolation and search for valleys (2 atoms, 6 bands, 576 irreducible k-points): 41 s on 4 vCPUs (AMD EPYC).", "Together these used 29 vCPU-minutes."]}}